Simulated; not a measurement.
{"formula": "SrRh2Ge2", "space_group": "I4/mmm", "property": "Seebeck coefficient against doping and temperature", "of": {"carriers": "holes"}, "method": {"name": "Boltzmann equation at a constant relaxation time, on HSE06's bands with spin–orbit coupling, as our own script fitted them to its levels and r²SCAN's", "program": "The DFT code and BoltzTraP2 26.3.1", "known_error": "In our tests on five undoped semimetals at 300 K, it had the wrong sign in two, and missed the measured coefficients by 8 to 79 μV/K, while it gave another, Fe₂VAl, a false gap of about 1 eV. In later tests with the DFT code on ScAs and WSi₂, whose bands overlap by over 1 eV, it had the right signs, and missed their small coefficients by up to 7 μV/K. Our only test on a doped crystal whose bands overlap by over 0.1 eV in r²SCAN was Cu₃SbSe₄, which is really a semiconductor, and there it missed measured coefficients by up to 370 μV/K."}, "notes": ["Each mass is that of one parabolic band with as many holes and the same conductivity or Seebeck coefficient. Those are of the holes alone, and count the undoped crystal's own among them. The Seebeck mass is null where no such band was found.", "The values without an axis are for grains of all orientations side by side.", "While one sign of carrier conducts, the coefficient depends on how the relaxation time changes with energy, and not on its length. The second set of values has scattering in proportion to the density of states, which in doped crystals missed measurements by more, nearly always falling short, and sometimes had the wrong sign. Among undoped semimetals it had the measured sign in CoSi, NbP, NbAs, TaAs and ScAs, but on r²SCAN's bands not in Fe₂VAl.", "Doping only moves the Fermi level in the static crystal's bands, which is crude at 10²¹ per cm³. Phonon drag and polarons are left out, and whether the crystal can be so doped or so heated isn't calculated."], "caution": "Some of these results are doubtful; see the notes after them.", "structure": {"cell": {"a": 4.19, "c": 10.864}, "sites": [["Sr", "2a", 0, 0, 0], ["Rh", "4d", 0, 0.5, 0.25], ["Ge", "4e", 0, 0, 0.3664]], "relaxed_in": "r²SCAN", "starting_structure": "a calculated one from the Materials Project"}, "values": {"seebeck_coefficient_microvolt_per_K": null}, "ground_state": {"method": "r²SCAN", "program": "dft", "energy_above_hull_meV_per_atom": 0, "magnetic_order": "none"}, "notes_on_the_results": {"notes": ["The interpolation misses further points by about 13 meV, which is more than our check allows. So the figures are only a guide, and aren't counted as this crystal's values.", "The bands are r²SCAN's, corrected by a fit to HSE06's own levels at 60 k-points. Near the edges the fit misses a point that is left out of it by about 15 meV, on average.", "The bands have an overlap of 2.24 eV, against an overlap of 1.90 eV in r²SCAN with spin–orbit coupling. A narrow gap or an overlap can change much with the method, and these results with it.", "Within 0.3 eV of their top, the valence bands have maxima at a point near k = (0.32, 0, 0.99) (4 valleys). Here k is in the reciprocal axes of the conventional cell. Valleys with a barrier of under 15 meV between them count as one.", "BoltzTraP2 interpolated the bands from 790 k-points that symmetry leaves distinct, and misses further points in and around the overlap by about 13 meV.", "If the real crystal has a gap, even HSE06 may leave it too narrow or closed, since the structure was relaxed without one, which can move the bonds that set it.", "The undoped crystal's own electrons and holes change the coefficient by 10 μV/K or more up to 10²¹ per cm³ at 300 K, up to 10²¹ at 600 K and up to 10²¹ at 900 K, and the second set's often at heavier doping and lower temperature too. Those values, of which some even have their sign reversed, hang on the overlap, and on giving electrons and holes the same relaxation time.", "The undoped values hang on the overlap, and the coefficient above all on the assumption that electrons and holes have the same relaxation time. At 300, 600 and 900 K the two sets disagree even in its sign, so the bands alone don't settle it.", "No doping that was calculated gives the coefficient the carriers' own sign, so they have no power factor."]}, "run_times": {"this_property": ["r²SCAN+SOC single point with band energies, 10 runs (5 atoms, 576 k-points): from 11 s (bands at 12 k-points) to 19 s (bands at 130 k-points) on 16 vCPUs (AMD EPYC), summing to 2.5 min.", "Gaussian-process model of a hybrid's correction to the bands, 4 runs: 1 to 2 s each on 4 vCPUs (AMD EPYC), summing to 7 s.", "HSE06+SOC single point with band energies, 3 runs (5 atoms, 75 k-points, light settings): from 3.7 min (bands at 15 k-points) to 5.0 min (bands at 18 k-points) on 16 vCPUs (AMD EPYC), summing to 13 min.", "BoltzTraP2, band interpolation and Boltzmann transport (5 atoms, 9 bands, 790 irreducible k-points): 32 s on 4 vCPUs (AMD EPYC).", "BoltzTraP2, band interpolation and search for valleys (5 atoms, 9 bands, 790 irreducible k-points): 27 s on 4 vCPUs (AMD EPYC).", "Together these used 4.1 vCPU-hours."]}}